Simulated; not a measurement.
{"formula": "LaNiRhSbP", "space_group": "P4/nmm", "property": "orbital make-up of the electronic states", "method": {"name": "r²SCAN, with Löwdin's projections of the states", "program": "our DFT code", "known_error": "In our tests on 61 crystals, our DFT code and VASP agreed within 0.05 eV on a centre and 1 point on a share nine times in ten, but another choice of orbitals often changes a share by 10 to 60% of itself, and typically moves a centre by 0.1 eV, or by 0.3 for an early metal's d and 0.7 for a metal's p."}, "notes": ["Our DFT code projects the states on free atoms' orbitals, made orthogonal by Löwdin's method, and our own script averages over energy, so counts and shares are approximate.", "A shell's centre is the mean energy of the middle 80% of its filled states, over all its element's atoms, and its marks are the means around their 10% and 90% points. Its count includes its share of the bonds, so a formally empty shell has one too.", "Energies are from the Fermi level, and states are counted down to −12 eV, or −17 for La 5d, Sb 5s, Sb 5p and P 3p. A shell may have gaps between its marks, so its centre is a mean and needn't be a level. Weight in a distant band can pull a mark far out, and the centre too.", "Densities of states are of both spins, and are converged to about 5%, except beside narrow peaks and in dips. Those at the Fermi level are averaged over about 0.1 eV, so beside a steep edge they take in its tail.", "The rest of the states lies in shells that aren't named, such as most elements' outer s, or in no orbital, as between the atoms. Most metals' empty p shells aren't projected on, so their neighbours' counts and shares take in part of that weight.", "The d shell of La is wide enough to take in part of the neighbours' states, so its weight in the filled states and at the Fermi level can be too high.", "The f shell of La is empty in the free atom, so its count is mixed in from other states, and its weight in the filled states and at the Fermi level depends much on the projection.", "These states are calculated without spin–orbit coupling, which would split Sb 5p.", "The remaining notes are on the crystal's structure and ground state.", "The magnetic orders were compared without spin–orbit coupling, which is strong on Rh, and can change which is lowest."], "caution": "The crystal's structure or ground state is in some doubt; see the notes after the results.", "structure": {"origin_choice": 2, "cell": {"a": 4.282, "c": 10.012}, "sites": [["La", "2c", 0.25, 0.25, 0.2318], ["Ni", "2c", 0.25, 0.25, 0.6472], ["Rh", "2a", 0.75, 0.25, 0], ["Sb", "2b", 0.75, 0.25, 0.5], ["P", "2c", 0.25, 0.25, 0.8706]], "relaxed_in": "r²SCAN", "starting_structure": "a calculated one from the Open Quantum Materials Database"}, "values": {"filled_shells": {"La 5d": {"electrons_per_atom": 2.3, "centre_eV": -3.03, "lower_mark_eV": null, "upper_mark_eV": -0.4}, "La 4f": {"electrons_per_atom": 0.2, "centre_eV": -2.09, "lower_mark_eV": -5.4, "upper_mark_eV": -0.2}, "Ni 3d": {"electrons_per_atom": 8.9, "centre_eV": -2.2, "lower_mark_eV": -3.8, "upper_mark_eV": -1.1}, "Rh 4d": {"electrons_per_atom": 8.3, "centre_eV": -2.97, "lower_mark_eV": -5.2, "upper_mark_eV": -1.1}, "Sb 5s": {"electrons_per_atom": 1.6, "centre_eV": -10.07, "lower_mark_eV": -12.7, "upper_mark_eV": -3.4}, "Sb 5p": {"electrons_per_atom": 3.4, "centre_eV": -4.32, "lower_mark_eV": null, "upper_mark_eV": -1.2}, "P 3p": {"electrons_per_atom": 3.6, "centre_eV": -4.39, "lower_mark_eV": -5.8, "upper_mark_eV": -1.1}}, "states_at_the_fermi_level_per_eV_per_atom": 0.43, "mean_states_per_eV_per_atom_in_ranges_from_the_fermi_level": {"−1.5 to 0 eV": 0.6, "−0.3 to 0 eV": 0.6, "0 to 0.3 eV": 0.43, "0 to 1.5 eV": 0.4}, "shares_at_the_fermi_level_percent": {"Rh 4d": 25, "La 5d": 20, "Ni 3d": 17, "P 3p": 15, "Sb 5p": 10, "La 4f": 4, "Sb 5s": 3, "the rest": 7}, "states_at_the_fermi_level_per_eV_per_atom_of_its_element": {"La 5d": 0.43, "La 4f": 0.081, "Ni 3d": 0.36, "Rh 4d": 0.54, "Sb 5s": 0.059, "Sb 5p": 0.21, "P 3p": 0.31}}, "ground_state": {"method": "r²SCAN", "program": "our DFT code", "energy_above_hull_meV_per_atom": 120, "magnetic_order": "antiferromagnetic", "kind_of_order_is_decided_in_this_method": false}, "notes_on_the_results": {"notes": ["Part of La 5d lies far down, among the s bands, which pull its lower mark down to −8.8 eV, so that isn't given as a value.", "Part of Sb 5p lies far down, among the s bands, which pull its lower mark down to −8.3 eV, so that isn't given as a value.", "Within 1.5 eV of the Fermi level the density of states, per eV and atom and averaged over about 0.1 eV, is highest (1.08) at the lower end of that range. Within 1.5 eV of the Fermi level it is lowest (0.23) at +1.30 eV.", "The remaining notes are on the crystal's structure and ground state.", "The magnetic order is undecided, since the lowest states are too close to rank with confidence. DFT often gives a metal weak moments that the real one lacks, so this one's may not be real."]}, "run_times": {"this_property": ["Our DFT code, r²SCAN single point with density of states (20 atoms, 192 k-points, 900-point k-mesh for the density of states, spin-polarised): 78 s on 16 vCPUs (Intel Xeon)."]}}